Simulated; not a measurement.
{"formula": "BaTb2ZnO5", "space_group": "Pnma", "property": "elastic stiffness", "method": {"name": "r²SCAN, from the stresses under strains of about 1% with the atoms relaxed, at 0 K", "program": "our DFT code", "known_error": "In our tests of r²SCAN on semiconductors and insulators without moments, the bulk modulus was typically 6% from the measured one (167 crystals), and the shear modulus 4%, mostly too high (57)."}, "notes": ["The constants are the independent ones, in Voigt's notation, with x along a and y in the plane of a and b.", "The first three moduli are a polycrystal's, as Hill's means of Reuss's and Voigt's bounds, and they give the sound speeds and the Debye temperature. The hydrostatic bulk modulus is a single crystal's, in the limit of zero pressure. The minimum conductivity is Cahill's estimate of what vibrations alone would carry in the same solid fully disordered, at high temperature, and isn't the crystal's.", "An elastically stable crystal can still have unstable vibrations.", "With 4f held in the core, any softening from those electrons' order or their response to a strain is left out. In our tests on 19 such crystals of trivalent lanthanides, eight of them elements, the bulk modulus was typically 4% from the measured one.", "The remaining notes are on the crystal's structure and ground state.", "Tb is calculated as trivalent, with its 4f electrons held in the core, so their moment and levels are left out. Its PAW file is pslibrary's, regenerated with an added f projector that was set by agreement with VASP.", "Tb's filled 4f level can really lie above the anions' bands, and narrow the gap greatly.", "The gap in r²SCAN is usually too narrow, unless a real 4f level lies inside it."], "structure": {"cell": {"a": 12.373, "b": 5.727, "c": 7.092}, "sites": [["Ba", "4c", 0.1, 0.25, 0.0768], ["Tb", "4c", 0.2077, 0.25, 0.6197], ["Tb", "4c", 0.4254, 0.25, 0.9], ["Zn", "4c", 0.3495, 0.25, 0.309], ["O", "4c", 0.3997, 0.25, 0.5727], ["O", "8d", 0.0657, 0.5037, 0.6665], ["O", "8d", 0.2248, 0.0022, 0.3572]], "relaxed_in": "r²SCAN", "starting_structure": "a measured one from the Crystallography Open Database"}, "values": {"bulk_modulus_GPa": 140, "shear_modulus_GPa": 67.4, "young_modulus_GPa": 174, "poisson_ratio": 0.29, "elastically_stable": true, "elastic_constants_GPa": {"C11": 247, "C12": 75.5, "C13": 99.4, "C22": 299, "C23": 73.5, "C33": 218, "C44": 57.8, "C55": 88.2, "C66": 39.0}, "density_g_per_cm3": 7.94, "hydrostatic_bulk_modulus_GPa": 139, "bulk_modulus_bounds_GPa": [139, 140], "shear_modulus_bounds_GPa": [63.4, 71.4], "universal_anisotropy_index": 0.64, "bulk_over_shear_modulus": 2.07, "young_moduli_along_x_y_z_GPa": [195, 265, 171], "linear_compressibilities_along_x_y_z_per_TPa": [2.27, 2.07, 2.86], "longitudinal_sound_speed_km_per_s": 5.38, "transverse_sound_speed_km_per_s": 2.91, "mean_sound_speed_km_per_s": 3.25, "debye_temperature_K": 402, "minimum_lattice_thermal_conductivity_W_per_m_K": 1.1}, "ground_state": {"method": "r²SCAN", "program": "our DFT code", "energy_above_hull_meV_per_atom": 0, "magnetic_order_without_4f_moments": "none"}, "run_times": {"this_property": ["Our DFT code, r²SCAN relaxation in a fixed cell for the elastic constants, 7 runs (36 atoms, 40 k-points): from 22 s (3 steps) to 53 s (6 steps) on 16 vCPUs, summing to 4.7 min."]}}